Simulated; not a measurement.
{"formula": "Sr3CaS4", "space_group": "Cmmm", "property": "relaxed structure and formation energy", "method": {"name": "r²SCAN+rVV10", "program": "dft", "known_error": "On compounds with a large volume per atom in our tests, it missed measured formation enthalpies by 0.06 eV per atom and volumes by 1.7% on average. Its competing phases and elements may have used any of our builds. Put on one zero, their energies agreed within 0.13 meV per atom in nine of ten, but about one magnetic run in fifty ended in another state."}, "notes": ["A learned potential took the relaxation's first steps, and DFT finished it. No distortion of lower symmetry was looked for, except any that an order of spins or orbitals brings, so the crystal may be unstable against one.", "The hull is built from a list of measured and predicted phases of these elements, in the same method. Most of those were relaxed by a learned potential and then loosely by DFT, which in a few left the potential's cell as it was.", "A label such as Sr1 counts that element's sites, in the structure's order.", "The formation energy is relative to fcc Sr (ferromagnetic in r²SCAN+rVV10, unlike the real metal; the moments lower that metal by about 8 meV per Sr atom), fcc Ca and orthorhombic S₈.", "Our list of phases has no other structure of this formula, so none was compared.", "The relaxed crystal is itself among the listed phases, one from the Materials Project.", "The gap in r²SCAN+rVV10 is typically 20 to 30% too narrow, by our tests."], "values": {"formation_energy_eV_per_atom": -2.474, "energy_above_hull_meV_per_atom": 14, "cohesive_energy_eV_per_atom": 5.02, "band_gap_eV": 2.8, "gap_is_direct": true, "least_direct_gap_eV": 2.8, "density_g_per_cm3": 3.42, "volume_Å3_per_atom": 26.14, "magnetic_order": "none", "dimensions_of_bonding": 3, "is_polar": false, "nearest_neighbours_Å": {"Ca–S": 2.91, "Sr–S": 2.97}, "neighbours": {"Sr1": "6 S at 3.02 Å [SrS₆ octahedron]", "Sr2": "6 S at 2.97 Å [SrS₆ octahedron]", "Ca": "6 S (2 at 2.91 and 4 at 2.92 Å) [CaS₆ octahedron]", "S1": "2 Ca at 2.92 Å and 4 Sr (2 at 2.97 and 2 at 3.02 Å)", "S2": "1 Ca at 2.91 Å and 5 Sr (4 at 2.97 and 1 at 3.02 Å)"}, "lowest_mixture_of_other_formulas": [{"formula": "SrS", "space_group": "Fm-3m", "share_of_atoms": 0.75, "formation_energy_eV_per_atom": -2.489, "structure_is_from": "the Materials Project"}, {"formula": "CaS", "space_group": "Fm-3m", "share_of_atoms": 0.25, "formation_energy_eV_per_atom": -2.485, "structure_is_from": "the Materials Project"}], "energy_above_that_mixture_meV_per_atom": 14}, "structure": {"cell": {"a": 8.396, "b": 11.869, "c": 4.196}, "sites": [["Sr", "2a", 0, 0, 0], ["Sr", "4f", 0.25, 0.25, 0.5], ["Ca", "2b", 0.5, 0, 0], ["S", "4h", 0.2587, 0, 0.5], ["S", "4i", 0, 0.2545, 0]], "relaxed_in": "r²SCAN+rVV10", "before_relaxation": {"source": "a calculated one from the Materials Project", "space_group": "Cmmm", "cell": {"a": 8.44, "b": 11.932, "c": 4.22}, "sites": [["Sr", "2a", 0, 0, 0], ["Sr", "4f", 0.25, 0.25, 0.5], ["Ca", "2b", 0.5, 0, 0], ["S", "4h", 0.2588, 0, 0.5], ["S", "4i", 0, 0.2544, 0]]}}, "notes_on_the_results": {"notes": ["Through its 6 S, Sr1 shares edges with 10 Sr and 2 Ca, and corners with 6 Ca. Through its 6 S, Sr2 shares edges with 8 Sr and 4 Ca, and corners with 6 Sr (Sr–S–Sr 177 to 178°). Through its 6 S, Ca shares edges with 10 Sr and 2 Ca, and corners with 6 Sr.", "No moments survive from a start with parallel spins.", "The band gap is direct, at Γ. The conduction bands are as low at the zone-boundary point k = (0, 1, 0.5), to within 0.01 eV. Here k is in the reciprocal axes of the conventional cell."]}, "run_times": {"relaxation_and_ground_state": ["The learned potential PET-MAD, first guess at the structure, which DFT may not use (8 atoms): 14 s on 4 vCPUs (AMD EPYC).", "r²SCAN+rVV10 single point, 2 runs (8 atoms): 7 s (225 k-points) and 8 s (54 k-points, spin-polarised) on 4 vCPUs (AMD EPYC).", "r²SCAN+rVV10 relaxation (8 atoms, 54 k-points, 5 steps): 10 s on 4 vCPUs (AMD EPYC).", "r²SCAN+rVV10 single point with band energies, 2 runs (8 atoms, 54 k-points): 8 s (bands at 8 k-points) and 14 s (bands at 76 k-points) on 4 vCPUs (Intel Xeon).", "Together these used 4.1 vCPU-minutes."]}}